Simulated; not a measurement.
{"formula": "K2MnCl6", "space_group": "Fm-3m", "property": "band gap and magnetic moments under pressure", "method": {"name": "r²SCAN+U (U = 1.7 eV on Mn), from cells of slightly less and more volume with the shape and atoms relaxed, at 0 K", "program": "dft", "known_error": "In our tests of r²SCAN on nine mostly stiff crystals without moments, the gap's dE/d ln V was on average 1.0 eV from the measured one and its dE/dP 7 meV per GPa, though a soft crystal's error per GPa can be many times that, and those tests say nothing of a magnet's slopes."}, "notes": ["The remaining notes are on the crystal's structure and ground state.", "In our tests on five chlorides and bromides, the gap in r²SCAN with a U was up to 1.5 eV too narrow.", "r²SCAN+U can choose the wrong magnetic order, or give one to a crystal that really has none."], "caution": "Some of these results are doubtful; see the notes after them.", "values": {"gap_slope_with_pressure_meV_per_GPa": -55.3, "gap_slope_with_log_volume_eV": 0.96, "least_direct_gap_slope_with_log_volume_eV": 0.79, "log_moment_slope_with_log_volume": 0.17, "hydrostatic_bulk_modulus_GPa": 17.4}, "structure": {"cell": {"a": 9.711}, "sites": [["K", "8c", 0.25, 0.25, 0.25], ["Mn", "4a", 0, 0, 0], ["Cl", "24e", 0.2359, 0, 0]], "relaxed_in": "r²SCAN+U (U = 1.7 eV on Mn)", "starting_structure": "a measured one from the Crystallography Open Database"}, "ground_state": {"method": "r²SCAN+U", "program": "dft", "energy_above_hull_meV_per_atom": 0, "band_gap_eV": 1.09, "magnetic_order": "antiferromagnetic"}, "notes_on_the_results": {"notes": ["With 2% less and more volume (steps of 0.02 in ln V), and the shape and atoms relaxed, in the same magnetic order, the pressure changes by +0.37 and −0.33 GPa, which is a bulk modulus of 17.4 GPa.", "The r²SCAN+U gap changes by −20 meV when squeezed and by +18 meV when stretched, so dE/d ln V is 0.96 eV and dE/dP is −55.3 meV per GPa.", "The least direct gap changes by −16 meV when squeezed and by +15 meV when stretched, so its dE/d ln V is 0.79 eV and its dE/dP is −45.6 meV per GPa.", "The integral of the spin density's size, which is 0.47 μB per atom, changes by −0.33% when squeezed and by +0.33% when stretched, so d ln m/d ln V is 0.17.", "A slope of under 1 eV in the volume is within the method's error, so even its sign is unsure."]}, "run_times": {"this_property": ["r²SCAN+U relaxation in a fixed cell, 5 runs (18 atoms, 96 k-points, spin-polarised): from 14 s (1 step) to 19 s (3 steps) on 16 vCPUs (AMD EPYC), summing to 85 s.", "r²SCAN+U single point with band energies, 3 runs (18 atoms, 96 k-points, bands at 21 k-points, spin-polarised): 11 to 14 s each on 16 vCPUs (AMD EPYC), summing to 37 s.", "Together these used 33 vCPU-minutes."]}}